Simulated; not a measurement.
{"series": "The Rh adatom on RhSi (B20)", "what_changes": "the face", "about": "These values are gathered from the members' own records, and the series may have further members that aren't given here. A pair of members is compared in the methods that have both. The methods disagree on it if two put it in opposite orders, each by more than any stated margin, and it's otherwise too close to tell if one is within that margin. Signs are counted likewise. A percentage is null where the mean size is within the margin. Agreement between methods doesn't show that they're right.", "quantities": [{"quantity": "its migration barrier in the easiest direction, in eV", "methods_and_checks": ["Plane-wave DFT, on the structures of each member's meta-GGA, which began from a learned potential's search. PBEsol and RPBE are single points. A migration barrier is the highest saddle of the lowest route found on which the defect advances without end, over the lowest form that has the same atoms, which needn't lie on that route. The faces are bare and relaxed, and are ideal cuts unless a note says otherwise. A plane's energy here is the mean of an ideal cut's two sides, so a single face of another plane can be lower. This method missed its lab check. The main method differed from 11 measured barriers of a metal's own adatom, on faces of Al, Cu, Ir, Rh and W, by 22% on average (9 too high), and gave no value for 1 more. Our limit for passing is 20%. Vacancies, formation energies and compounds' faces are unchecked."], "members": [{"member": "(100)", "note": "Its cell has 80 sites.", "r²SCAN": 1.1, "PBEsol": 1.07, "RPBE": 0.97}, {"member": "(110)", "note": "Its cell has 92 sites. From the route's own lowest form its barrier is 0.46 eV in r²SCAN. The search found other magnetic states, lower by up to 0.13 eV in r²SCAN. Their energies are used, but their structures weren't relaxed again. r²SCAN tends to overstate metals' magnetism.", "r²SCAN": 0.67, "PBEsol": 0.67, "RPBE": 0.67}, {"member": "(111)", "note": "Its cell has 90 sites. In r²SCAN the Rh adatom on (111) forms for under 0.15 eV, so in equilibrium this face wouldn't stay as it was cut.", "r²SCAN": 2.0, "PBEsol": 2.22, "RPBE": 1.8}], "agreement": {"margin": 0.05, "all methods": {"on_each_member's_sign": {"agree": 3, "disagree": 0}, "on_each_pair's_order": {"agree": 3, "disagree": 0}}, "PBEsol against r²SCAN": {"on_each_member's_sign": {"agree": 3, "disagree": 0}, "on_each_pair's_order": {"agree": 3, "disagree": 0}, "mean_difference": 0.0633, "mean_absolute_difference_as_percent_of_the_mean_size": 6.6, "mean_absolute_difference_in_changes_between_members_as_percent_of_their_mean_size": 18.8}, "RPBE against r²SCAN": {"on_each_member's_sign": {"agree": 3, "disagree": 0}, "on_each_pair's_order": {"agree": 3, "disagree": 0}, "mean_difference": -0.11, "mean_absolute_difference_as_percent_of_the_mean_size": 8.8, "mean_absolute_difference_in_changes_between_members_as_percent_of_their_mean_size": 15.0}}}, {"quantity": "its activation energy in the easiest direction, with its effective formation from the bulk at the exact composition, in eV", "methods_and_checks": ["Plane-wave DFT, on the structures of each member's meta-GGA, which began from a learned potential's search. PBEsol and RPBE are single points. A migration barrier is the highest saddle of the lowest route found on which the defect advances without end, over the lowest form that has the same atoms, which needn't lie on that route. The faces are bare and relaxed, and are ideal cuts unless a note says otherwise. A plane's energy here is the mean of an ideal cut's two sides, so a single face of another plane can be lower. This method missed its lab check. The main method differed from 11 measured barriers of a metal's own adatom, on faces of Al, Cu, Ir, Rh and W, by 22% on average (9 too high), and gave no value for 1 more. Our limit for passing is 20%. Vacancies, formation energies and compounds' faces are unchecked."], "members": [{"member": "(100)", "note": "Its cell has 80 sites.", "r²SCAN": 2.24, "PBEsol": 2.35, "RPBE": 1.97}, {"member": "(110)", "note": "Its cell has 92 sites. From the route's own lowest form its barrier is 0.46 eV in r²SCAN. The search found other magnetic states, lower by up to 0.13 eV in r²SCAN. Their energies are used, but their structures weren't relaxed again. r²SCAN tends to overstate metals' magnetism.", "r²SCAN": 1.83, "PBEsol": 1.95, "RPBE": 1.64}], "agreement": {"margin": 0.05, "all methods": {"on_each_member's_sign": {"agree": 2, "disagree": 0}, "on_each_pair's_order": {"agree": 1, "disagree": 0}}, "PBEsol against r²SCAN": {"on_each_member's_sign": {"agree": 2, "disagree": 0}, "on_each_pair's_order": {"agree": 1, "disagree": 0}, "mean_difference": 0.115, "mean_absolute_difference_as_percent_of_the_mean_size": 5.7, "mean_absolute_difference_in_changes_between_members_as_percent_of_their_mean_size": 2.4}, "RPBE against r²SCAN": {"on_each_member's_sign": {"agree": 2, "disagree": 0}, "on_each_pair's_order": {"agree": 1, "disagree": 0}, "mean_difference": -0.23, "mean_absolute_difference_as_percent_of_the_mean_size": 11.3, "mean_absolute_difference_in_changes_between_members_as_percent_of_their_mean_size": 19.5}}}]}